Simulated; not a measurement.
{"formula": "InGaSe2", "space_group": "I4/mcm", "property": "orbital make-up of the electronic states", "method": {"name": "r²SCAN+rVV10, with Löwdin's projections of the states", "program": "our DFT code", "known_error": "In our tests on 61 crystals, our DFT code and VASP agreed within 0.05 eV on a centre and 1 point on a share nine times in ten, but another choice of orbitals often changes a share by 10 to 60% of itself, and typically moves a centre by 0.1 eV, or by 0.3 for an early metal's d and 0.7 for a metal's p."}, "notes": ["Our DFT code projects the states on free atoms' orbitals, made orthogonal by Löwdin's method, and our own script averages over energy, so counts and shares are approximate.", "A shell's centre is the mean energy of the middle 80% of its filled states, over all its element's atoms, and its marks are the means around their 10% and 90% points. Its count includes its share of the bonds, so a formally empty shell has one too.", "Energies are from the Fermi level, and states are counted down to −17 eV. A shell may have gaps between its marks, so its centre is a mean and needn't be a level. Weight in a distant band can pull a mark far out, and the centre too.", "Densities of states are of both spins, and are converged to about 5%, except beside narrow peaks and in dips. Those at the Fermi level are averaged over about 0.1 eV, so beside a steep edge they take in its tail.", "The rest of the states lies in shells that aren't named, such as most elements' outer s, or in no orbital, as between the atoms.", "These states are calculated without spin–orbit coupling, which would split In 5p and Se 4p."], "caution": "The crystal's structure or ground state is in some doubt; see the notes after the results.", "structure": {"cell": {"a": 8.15, "c": 6.045}, "sites": [["In", "4c", 0, 0, 0], ["Ga", "4b", 0, 0.5, 0.25], ["Se", "8h", 0.1629, 0.6629, 0]], "relaxed_in": "r²SCAN+rVV10", "starting_structure": "a calculated one from the Materials Project"}, "values": {"filled_shells": {"In 5s": {"electrons_per_atom": 1.3, "centre_eV": -4.39, "lower_mark_eV": -6.8, "upper_mark_eV": -0.9}, "In 5p": {"electrons_per_atom": 1.5, "centre_eV": null, "lower_mark_eV": null, "upper_mark_eV": -0.5}, "Ga 4s": {"electrons_per_atom": 1.0, "centre_eV": -7.77, "lower_mark_eV": -14.4, "upper_mark_eV": -4.7}, "Ga 4p": {"electrons_per_atom": 1.7, "centre_eV": null, "lower_mark_eV": null, "upper_mark_eV": -2.4}, "Se 4p": {"electrons_per_atom": 4.4, "centre_eV": -3.31, "lower_mark_eV": -6.4, "upper_mark_eV": -1.4}}, "states_at_the_fermi_level_per_eV_per_atom": 0.07, "mean_states_per_eV_per_atom_in_ranges_from_the_fermi_level": {"−1.5 to 0 eV": 0.3, "−0.3 to 0 eV": 0.11, "0 to 0.3 eV": 0.044, "0 to 1.5 eV": 0.055}, "shares_at_the_fermi_level_percent": {"Se 4p": 43, "In 5s": 25, "In 5p": 24, "Ga 4p": 2, "Ga 4s": 2, "the rest": 4}, "states_at_the_fermi_level_per_eV_per_atom_of_its_element": {"In 5s": 0.07, "In 5p": 0.066, "Ga 4s": 0.004, "Ga 4p": 0.007, "Se 4p": 0.06}}, "ground_state": {"method": "r²SCAN+rVV10", "program": "our DFT code", "energy_above_hull_meV_per_atom": 38, "magnetic_order": "none"}, "notes_on_the_results": {"notes": ["Part of In 5p lies far down, among the s bands, which pull its lower mark down to −11.0 eV, and can pull its centre too, which comes out at −3.36 eV, so neither is given as a value.", "Part of Ga 4p lies far down, among the s bands, which pull its lower mark down to −13.7 eV, and can pull its centre too, which comes out at −6.53 eV, so neither is given as a value.", "Within 1.5 eV of the Fermi level the density of states, per eV and atom and averaged over about 0.1 eV, is highest (0.43) at −0.75 eV. Within 1.5 eV of the Fermi level it is lowest (0.032) at +0.30 eV.", "The remaining notes are on the crystal's structure and ground state.", "The crystal's relaxation began in space group P4/ncc with 16 atoms in the primitive cell, and ended within 0.03 Å of the higher symmetry of space group I4/mcm.", "Learned potentials relaxed some other structures of this formula and put them higher, and DFT didn't calculate them, so one may still be lower."]}, "run_times": {"this_property": ["Our DFT code, r²SCAN+rVV10 single point with density of states (8 atoms, 8×8×8 k-mesh, 14×14×14 k-mesh for the density of states): 33 s on 16 vCPUs (Intel Xeon)."]}}